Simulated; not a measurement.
{"step": "Ru(cymene)(tmm)* + O* → Ru(cymene)* + CH2C(CH2)CH2O*", "abbreviations": {"tmm": "trimethylenemethane, C4H6", "cymene": "p-cymene, C10H14"}, "face": "Ru(0001)", "about": "Part of a network of reactions for the thermal atomic layer deposition of Ru on itself. The slab was cut from the crystal at rev-vdW-DF2's lattice (a = 2.711, c = 4.276 Å), and is 6.4 Å thick, with its lowest 50% of atoms held. In rev-vdW-DF2's tests of this slab with Cl, CO and an adatom, a finer k-mesh than the energies' moved an energy of adsorption by up to 0.01 eV (0.5%), a wider cell (where the site was the same) by 0.01 eV (0.6%), and more held layers by 0.07 eV (3.3%), where the percentages are of those energies' mean size.", "method": "Plane-wave PAW DFT in our DFT code. rev-vdW-DF2 made the structures and vibrations, from starts that learned potentials proposed, and r²SCAN+rVV10, optB88-vdW and RPBE are single points on those structures. optB88-vdW is close kin to rev-vdW-DF2, so their agreement shows little, and RPBE has no dispersion, so it binds large fragments too weakly. A star marks what is adsorbed. Each fragment is alone in its cell on a clean face, where a film that grows is crowded and rough. Energies are electronic, with no zero-point energy unless they say so. The slab is Ru100, with its lowest 50 atoms held, in a cell of 1.59 nm² by 27.5 Å, with a dipole correction. Its k-mesh is 2×2 shifted for structures and 3×3 shifted for energies, which are extrapolated from a Gaussian smearing of 0.2 eV. Each energy had a search for lower electronic states. rev-vdW-DF2's also tested for a magnet, and the other methods have spin only where it found one. Wavenumbers are with the slab held still, so by the reduced mass the stretch of a bond to one of its atoms is too low, by up to about half where that atom is much the lighter. Reactants and products are each at their lowest found, and apart, from runs that aren't among those timed here. For a metal complex that any cycle doses, a whole silane, H2, O2, O3 and N2O, that is only among the forms in which it lands from the gas. Atoms count as bonded within 1.22 times the sum of their covalent radii plus 0.1 Å, and hollows of different stacking aren't told apart.", "search": "The learned potential PET-MAD began 64 scans, and refined the lowest. Another learned potential climbed from 32 copies of the lowest tops. DFT tried 1 of the lowest paths, and a lower one may exist. Moves between sites and conformers are taken to be faster than the step. One calculator jumped between all these structures, which is the likely cause of any warning on its trajectory's energy.", "known_errors": ["Against 15 barriers of small molecules on Ru, Rh, Ir and NiAl, derived from measurements (three are those of functionals that match molecular beams, one of them RPBE), the mean absolute error was 0.41 eV (46% of the mean size) in rev-vdW-DF2, 0.50 (55%) in r²SCAN+rVV10, 0.35 (39%) in optB88-vdW and 0.16 (18%) in RPBE. On average rev-vdW-DF2 put the 7 from the gas 0.56 eV (77%) too low, the 5 splittings on the surface 0.29 eV (31%) too low and the 3 recombinations 0.28 eV (22%) too high. In rev-vdW-DF2, 29 differences between them of over 0.2 eV (0.87 on average) were 58% off, and 86% had the right sign. So rev-vdW-DF2 missed our pass mark (0.2 eV and 25%, with differences under 50% off and 85% right in sign). RPBE met it. Trends between faces are barely tested. No measured case had a halogen, a precursor or a large ligand, or was on Mo or a silicide.", "In all 26 whole reactions that were checked against tabulated enthalpies (of metal halides, carbonyls and RuO₄), all four methods put the way from the gaseous precursor to the film too far uphill, by a mean 1.6 to 1.9 eV a molecule (47% to 57% of the mean size). Their spread doesn't show this error, and how it's shared among the steps is unknown.", "A random 162 steps were searched again on PET-MAD alone, about three times as hard and from another seed. In rev-vdW-DF2 its top was over 0.1 eV lower (about 14% of a typical barrier) in 24, and that much higher in 11. Only 10 of the lower ones were converged saddles that lead to the products, and those were at most 0.5 eV lower.", "As a test of the program alone, VASP made r²SCAN+rVV10 single points on the same structures for 1099 steps of smaller fragments without spin. Its barriers differed from our DFT code's by a mean 0.004 eV (0.6% of their mean size), and by at most 0.03."], "outcome": "On the lowest proposed path DFT couldn't converge this step's saddle, so the barrier is only an estimate, which may be too high or too low. The top is no stationary point: DFT relaxed it with its reacting coordinates held where PET-MAD's path was highest, and with springs on any other bond within the adsorbate that was about to part. Its distances from the slab were held too, as a first relaxation slid away from that point or was otherwise unsound. ", "reaction_energy_eV": {"rev-vdW-DF2": -1.79, "r²SCAN+rVV10": -1.83, "optB88-vdW": -1.77, "RPBE": -1.97, "range": "0.20 eV, 11% of their mean size (0.06 eV without RPBE)", "signs": "agree"}, "in_rev-vdW-DF2": {"apart": {"Ru(cymene)(tmm)*": "C to 1 Ru (×3); H to 1 Ru", "O*": "O to 3 Ru", "Ru(cymene)*": "Ru to 3 Ru", "CH2C(CH2)CH2O*": "C to 3 Ru (×2); C to 1 Ru; O to 2 Ru"}, "at_the_top": {"bonds_to_the_slab_Å": {"C2–Ru(s)": [2.26], "C6–Ru(s)": [2.22], "C9–Ru(s)": [2.15], "O36–Ru(s)": [2.02, 2.03, 2.08]}, "own_bonds_Å": {"Ru1–C2": 2.24, "Ru1–C5": 2.4, "C2–C5": 1.46, "C5–C6": 1.47, "C5–C9": 1.45, "Ru1–C16": 2.28, "C12–C16": 1.5, "Ru1–C17": 2.27, "C16–C17": 1.42, "Ru1–C19": 2.2, "C17–C19": 1.42, "Ru1–C21": 2.18, "C19–C21": 1.43, "C21–C22": 1.52, "C22–C24": 1.53, "C22–C28": 1.54, "Ru1–C32": 2.14, "C21–C32": 1.43, "Ru1–C34": 2.15, "C16–C34": 1.43, "C32–C34": 1.43}, "bader_charge_e": -0.85, "bader_charges_e": {"Ru1": 0.61, "C2": -0.32, "C5": -0.1, "C6": -0.23, "C9": -0.16, "C12": 0.04, "C16": -0.06, "C17": -0.08, "C19": -0.09, "C21": -0.06, "C22": 0.08, "C24": 0.02, "C28": 0.03, "C32": -0.08, "C34": -0.08, "O36": -0.87}, "work_function_eV": {"clean": 5.29, "with_it": 3.67}, "d_band_centre_of_the_bonded_atoms_when_clean_eV": -1.46, "moment_of_the_cell_μB": 0.76, "largest_move_of_a_slab_atom_Å": 0.08}}, "notes": ["Ru(cymene)(tmm)* is taken as it lands from the gas, with no full bond from its Ru to the slab. A form with one may be much lower, and may be the one in which it lands on another face.", "Whatever has over nine atoms other than H is in a wider cell than the rest. Each energy is taken against its own cell's clean slab.", "In RPBE the top lies below the reactants or the products, so the barrier is only the rise to the higher of those."], "run_times": ["a search for a fragment's poses with the learned potential PET-MAD (135 atoms): 1,266 s on 16 vCPUs (AMD EPYC).", "a search for a step's saddles with the learned potential PET-MAD (136 atoms): 8,156 s on 16 vCPUs (AMD EPYC).", "a run of our DFT code that needed more memory (136 atoms): 15,974 s on 16 vCPUs (AMD EPYC).", "rev-vdW-DF2 search for a saddle and its ends in our DFT code, with the learned potential PET-MAD choosing the steps (136 atoms): 12,020 s on 32 vCPUs (AMD EPYC).", "rev-vdW-DF2 relaxation of a slab in our DFT code (100 atoms): 82 s on 16 vCPUs (AMD EPYC).", "rev-vdW-DF2 single point on a slab in our DFT code, with a search for lower electronic states, 2 runs (100 atoms): 43 to 1,062 s each on 16 vCPUs (AMD EPYC).", "r²SCAN+rVV10 single point on a slab in our DFT code, with a search for lower electronic states (100 atoms): 330 s on 16 vCPUs (AMD EPYC).", "optB88-vdW single point on a slab in our DFT code, with a search for lower electronic states (100 atoms): 94 s on 16 vCPUs (AMD EPYC).", "RPBE single point on a slab in our DFT code, with a search for lower electronic states (100 atoms): 73 s on 16 vCPUs (AMD EPYC).", "searches for saddles and their ends with a learned potential, and not DFT (136 atoms): 34 s on one shared H100.", "rev-vdW-DF2 relaxation of a held top in our DFT code, with the learned potential PET-MAD choosing the steps (136 atoms): 424 s on 16 vCPUs (AMD EPYC).", "rev-vdW-DF2 single point on a slab in our DFT code, with a search for lower electronic states (136 atoms): 717 s on 32 vCPUs (Intel Xeon).", "r²SCAN+rVV10 single point on a slab in our DFT code, with a search for lower electronic states (136 atoms): 1,048 s on 32 vCPUs (Intel Xeon).", "optB88-vdW single point on a slab in our DFT code, with a search for lower electronic states (136 atoms): 1,089 s on 32 vCPUs (Intel Xeon).", "RPBE single point on a slab in our DFT code, with a search for lower electronic states (136 atoms): 454 s on 32 vCPUs (Intel Xeon).", "rev-vdW-DF2 force constants of an adsorbate by finite differences in our DFT code, 6 runs (136 atoms): 2,617 to 3,078 s each on 16 vCPUs (AMD EPYC)."]}